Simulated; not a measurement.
{"formula": "BiGaTe3", "space_group": "P2_1/m", "property": "relaxed structure and formation energy", "method": {"name": "r²SCAN+rVV10", "program": "dft"}, "notes": ["A learned potential took the relaxation's first steps, and DFT finished it. No distortion of lower symmetry was looked for, except any that an order of spins or orbitals brings, so the crystal may be unstable against one.", "The hull is built from a list of measured and predicted phases of these elements, in the same method. Most of those were relaxed by a learned potential and then loosely by DFT, which in a few left the potential's cell as it was.", "Without spin–orbit coupling, which lowers free atoms of Tl, Pb, Bi and Po, the cohesive energy is too high.", "A label such as Te1 counts that element's sites, in the structure's order.", "The formation energy is relative to rhombohedral Bi, α-Ga and trigonal Te.", "Our list of phases has no other structure of this formula, so none was compared.", "Without spin–orbit coupling, the gap in r²SCAN+rVV10 of a compound of Pb, Bi or Po can be far wider than the real one, as it is in PbTe and Bi₂Te₃.", "With spin–orbit coupling a gap in r²SCAN+rVV10 is usually too narrow, so it needn't be nearer the real one than the gap without."], "caution": "Some of these results are doubtful; see the notes after them.", "structure": {"cell": {"a": 8.191, "b": 4.143, "c": 10.774, "beta": 92.12}, "sites": [["Bi", "2e", 0.2087, 0.25, 0.0696], ["Ga", "2e", 0.4518, 0.25, 0.6191], ["Te", "2e", 0.0113, 0.25, 0.8165], ["Te", "2e", 0.5032, 0.25, 0.853], ["Te", "2e", 0.7176, 0.25, 0.4783]], "relaxed_in": "r²SCAN+rVV10", "before_relaxation": {"source": "a calculated one from the Alexandria database", "space_group": "P2_1/m", "cell": {"a": 8.432, "b": 4.218, "c": 10.974, "beta": 93.39}, "sites": [["Bi", "2e", 0.2107, 0.25, 0.0668], ["Ga", "2e", 0.4556, 0.25, 0.6205], ["Te", "2e", 0.0006, 0.25, 0.8214], ["Te", "2e", 0.5049, 0.25, 0.8557], ["Te", "2e", 0.7105, 0.25, 0.4786]]}}, "values": {"formation_energy_eV_per_atom": -0.215, "energy_above_hull_meV_per_atom": 110, "cohesive_energy_eV_per_atom": 2.83, "band_gap_eV": 0.17, "gap_is_direct": false, "least_direct_gap_eV": 0.19, "density_g_per_cm3": 6.01, "volume_Å3_per_atom": 36.54, "magnetic_order": "none", "formation_energy_with_spin_orbit_eV_per_atom": -0.174, "band_gap_with_spin_orbit_eV": 0.0, "states_at_fermi_level_with_spin_orbit_per_eV_per_atom": null, "dimensions_of_bonding": 3, "is_polar": false, "nearest_neighbours_Å": {"Ga–Te": 2.54, "Bi–Te": 3.03}, "neighbours": {"Bi": "6 Te at 3.03 to 3.42 Å [BiTe₆ trigonal prism]", "Ga": "4 Te (1 at 2.54, 2 at 2.69 and 1 at 2.70 Å) [GaTe₄ tetrahedron, angles 101 to 117°]", "Te1": "3 Bi (2 at 3.03 and 1 at 3.12 Å)", "Te2": "1 Ga at 2.54 Å and 3 Bi (2 at 3.23 and 1 at 3.42 Å)", "Te3": "3 Ga (2 at 2.69 and 1 at 2.70 Å)"}, "shortest_distances_of_other_pairs_Å": {"Ga–Ga": 3.41}, "lowest_mixture_of_other_formulas": [{"formula": "Bi2Te3", "space_group": "R-3m", "share_of_atoms": 0.5, "formation_energy_eV_per_atom": -0.268, "structure_is_from": "the Materials Project"}, {"formula": "Ga2Te3", "space_group": "Cc", "share_of_atoms": 0.5, "formation_energy_eV_per_atom": -0.382, "structure_is_from": "the Materials Project"}], "energy_above_that_mixture_meV_per_atom": 110}, "notes_on_the_results": {"notes": ["The values with spin–orbit coupling rest on a further run, with no atom moved. All the others leave it out. In our tests on four compounds of Pb, formation energies lay 0.12 eV per atom below measured enthalpies on average without the coupling, and 0.03 below with it. Its states at the Fermi level have no value with spin–orbit coupling, since the mesh of k-points doesn't resolve so few.", "With a gap as narrow as this crystal's, r²SCAN+rVV10 can put the wrong valley lowest, as it does in Ge.", "In a separate calculation of its elastic constants at 0 K, a strain lowered the structure's energy, so it came out mechanically unstable. These values are for it undistorted.", "Through its 6 Te, Bi shares edges with 6 Bi, and corners with 3 Ga. Through its 4 Te, Ga shares edges with 2 Ga, and corners with 3 Bi and 2 Ga (Ga–Te–Ga 101°).", "No moments survive from a start with parallel spins.", "The band gap is indirect, from the zone-boundary point k = (0, 0, 0.5) to a point near k = (0.01, 0, −0.2). At their nearest, the two edges' k-points lie 0.18 Å⁻¹ apart. The least direct gap lies at a point near k = (0.01, 0, −0.2). Here k is in the reciprocal axes of the conventional cell.", "With spin–orbit coupling it has no gap, as the valence and conduction bands touch."], "on_the_method": {"known_error": "On compounds with a large volume per atom in our tests, it missed measured formation enthalpies by 0.06 eV per atom and volumes by 1.7% on average. Its competing phases and elements may have used any of our builds. Put on one zero, their energies agreed within 0.13 meV per atom in nine of ten, but about one magnetic run in fifty ended in another state."}}, "run_times": {"relaxation_and_ground_state": ["The learned potential PET-MAD, first guess at the structure, which DFT may not use (10 atoms): 13 s on 4 vCPUs (AMD EPYC).", "r²SCAN+rVV10 single point, 4 runs (10 atoms): from 7 s (36 k-points, light settings) to 13 s (30 k-points, spin-polarised) on 4 vCPUs (AMD EPYC), summing to 40 s.", "r²SCAN+rVV10 relaxation, 2 runs (10 atoms): 11 s (120 k-points, 2 steps) and 19 s (48 k-points, 10 steps) on 16 vCPUs (AMD EPYC).", "r²SCAN+rVV10 single point with band energies, 3 runs (10 atoms, 72 k-points): from 4 s (bands at 20 k-points) to 15 s (bands at 118 k-points) on 16 vCPUs (AMD EPYC), summing to 26 s.", "r²SCAN+rVV10+SOC single point with band energies (10 atoms, 36 k-points, bands at 15 k-points): 16 s on 16 vCPUs (AMD EPYC).", "r²SCAN+rVV10+SOC single point with density of states (10 atoms, 72 k-points, 576-point k-mesh for the density of states): 49 s on 16 vCPUs (AMD EPYC).", "Together these used 36 vCPU-minutes."]}}